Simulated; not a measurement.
{"material": "amorphous Si₀.₉Ti₀.₁O₁.₇₁N₀.₁₉ on Si₃Ge", "family": "amorphous insulators on silicon, germanium and other cubic channels", "design": {"channel": "Si3Ge", "host": "Si", "guest": "Ti", "share": 0.1, "nitrogen": 0.1}, "what": "one periodic stack of amorphous Si₀.₉Ti₀.₁O₁.₇₁N₀.₁₉ and Si₃Ge(001), with two interfaces", "formula": "Ti5Ge24N10O93Si105", "method": "A stack is periodic, with two abrupt interfaces on Si₃Ge(001), and has no native oxide, interlayer, hydrogen or fixed charge. The insulator has just enough extra anions to take the electrons of the faces' cut bonds. The channel is an unstrained, ordered cell of eight atoms, and not a random alloy. The insulator was melted and quenched between the faces by the learned potential PET-MAD, with every mass set to 25 u, under restraints that keep the channel whole, its back bonds free of anions, the anions apart and the film unpolarised. Then r²SCAN relaxed it for up to about eight steps at one k-point, with the channel's inner planes held, and lined up the two sides by the potentials at their atoms. The insulator's edges are medians over 6 cells of the glass alone, which PET-MAD quenched and r²SCAN relaxed. They are from PBE0 with 1/ε∞ of exact exchange, in one snapshot of PET-MAD's zero-point and 300 K vibrations. The channel's edges are HSE06's at r²SCAN's lattice, with the valence edge raised as spin–orbit coupling raises r²SCAN's. The code is our DFT code, but for the channel's lattice and spin–orbit shift and the glass's ε∞, which are VASP's.", "check_against_measurements": {"summary": "This method failed its check, against internal photoemission from one group on 12 channels and photoemission from seven groups on silicon. Between channels, a change in the insulator's conduction edge over the channel's valence edge was 0.68 eV off (root mean square), where 0.5 was allowed and predicting no change gives 0.70. A change of insulator was 0.69 eV off for electrons, against 0.64, and 0.87 for holes, against 0.92. Without silica, both were about twice as far off as predicting no change. Against internal photoemission, the conduction edges of insulators other than silica lay 0.5 eV too low on silicon, on average, and 0.5 eV too high on germanium. Barriers for holes were 0.7 eV too high on average, and Al₂O₃'s and HfO₂'s on silicon 0.9 to 2.3 eV too high. Nine of the alloy channels weren't compared, SiGe among them. The channel's gap, which the barrier for electrons subtracts, is unchecked, as are the density, the permittivity and the bonds.", "properties": {}}, "caveats": ["The potential feels no long-range field, and it sets where the ions near the interface end up, and so the interface's dipole. Melting eight pairs again in r²SCAN moved their mean barriers by up to 0.7 eV, and the standard errors leave that out.", "A stack has a gap if r²SCAN gives it over 0.3 eV at its one k-point. The others are averaged in, and the mean is unsound if they are the majority.", "By our own rule, a cell is partly crystallised if its cations' strongest Bragg peak is over half a perfect crystal's. Glassy ones have 0.15 to 0.4 of it, and some lie between.", "The hybrid's gaps of these glasses can miss those of real films by about 2 eV either way. Silica's is 9.9 eV against a measured 8.9 (Afanas'ev and Stesmans, 2000)."], "against_photoemission": "This very pair wasn't compared. In the check's SiO₂ on Si, the insulator's conduction edge over the channel's valence edge is 0.11 eV below the median of 3 series of measurements (whose values span 0.2 eV), and the barrier for holes is 1.13 eV above the median of 5 series of measurements (whose values span 0.5 eV). Nitrogen moves the valence edge, and this design may miss by another amount.", "this_stack": {"electron_barrier_ev": 2.675, "hole_barrier_ev": 3.806, "r2scan_gap_at_one_k_point_ev": 0.418}, "mean_of_all_stacks": {"electron_barrier_ev": null, "hole_barrier_ev": null, "percent_with_a_gap": 40.0}, "partly_crystallised": false, "strongest_bragg_peak_of_the_cations": 0.231, "mean_atom_of_the_channel_faces": {"bonds_to_insulator_anions": 2.0, "bonds_to_insulator_cations": 0.0, "bonds_along_the_face": 0.0, "share_with_under_four_bonds": 0.062}, "largest_force_left_ev_angstrom": 0.05, "quench_ps": 13.8, "structure_from_learned_potential": {"lattice_angstrom": [[10.99, 0.0, 0.0], [0.0, 10.99, 0.0], [0.0, 0.0, 33.918]], "sites_fractional": [["Si", 0.9696, 0.9753, 0.4082], ["Si", 0.2607, 0.2467, 0.4009], ["Si", 0.0269, 0.5276, 0.404], ["Si", 0.2277, 0.7357, 0.412], ["Si", 0.5257, 0.0132, 0.4026], ["Si", 0.7268, 0.2162, 0.4019], ["Si", 0.4439, 0.4705, 0.4071], ["Si", 0.7835, 0.7532, 0.4097], ["Ge", 0.1234, 0.3718, 0.3648], ["Si", 0.3807, 0.1168, 0.3629], ["Ge", 0.1216, 0.8734, 0.369], ["Si", 0.3623, 0.626, 0.367], ["Ge", 0.6156, 0.3767, 0.37], ["Si", 0.8721, 0.1153, 0.3637], ["Ge", 0.6308, 0.8577, 0.3683], ["Si", 0.8849, 0.6285, 0.3639], ["Si", 0.9954, 0.2468, 0.3247], ["Ge", 0.2478, 0.9958, 0.3247], ["Si", 0.0032, 0.7526, 0.3237], ["Ge", 0.2479, 0.4994, 0.3231], ["Si", 0.4995, 0.2511, 0.3244], ["Ge", 0.746, 0.9913, 0.3236], ["Si", 0.4962, 0.7448, 0.3263], ["Ge", 0.749, 0.5001, 0.3265], ["Si", 0.1236, 0.1264, 0.2835], ["Si", 0.3764, 0.3736, 0.2835], ["Si", 0.1236, 0.6264, 0.2835], ["Si", 0.3764, 0.8736, 0.2835], ["Si", 0.6236, 0.1264, 0.2835], ["Si", 0.8764, 0.3736, 0.2835], ["Si", 0.6236, 0.6264, 0.2835], ["Si", 0.8764, 0.8736, 0.2835], ["Si", 0.9986, 0.0014, 0.2439], ["Si", 0.2514, 0.2486, 0.2439], ["Si", 0.9986, 0.5014, 0.2439], ["Si", 0.2514, 0.7486, 0.2439], ["Si", 0.4986, 0.0014, 0.2439], ["Si", 0.7514, 0.2486, 0.2439], ["Si", 0.4986, 0.5014, 0.2439], ["Si", 0.7514, 0.7486, 0.2439], ["Ge", 0.1236, 0.3736, 0.2034], ["Si", 0.3764, 0.1264, 0.2034], ["Ge", 0.1236, 0.8736, 0.2034], ["Si", 0.3764, 0.6264, 0.2034], ["Ge", 0.6236, 0.3736, 0.2034], ["Si", 0.8764, 0.1264, 0.2034], ["Ge", 0.6236, 0.8736, 0.2034], ["Si", 0.8764, 0.6264, 0.2034], ["Si", 0.9986, 0.2486, 0.162], ["Ge", 0.2514, 0.0014, 0.162], ["Si", 0.9986, 0.7486, 0.162], ["Ge", 0.2514, 0.5014, 0.162], ["Si", 0.4986, 0.2486, 0.162], ["Ge", 0.7514, 0.0014, 0.162], ["Si", 0.4986, 0.7486, 0.162], ["Ge", 0.7514, 0.5014, 0.162], ["Si", 0.1236, 0.1264, 0.1215], ["Si", 0.3764, 0.3736, 0.1215], ["Si", 0.1236, 0.6264, 0.1215], ["Si", 0.3764, 0.8736, 0.1215], ["Si", 0.6236, 0.1264, 0.1215], ["Si", 0.8764, 0.3736, 0.1215], ["Si", 0.6236, 0.6264, 0.1215], ["Si", 0.8764, 0.8736, 0.1215], ["Si", 0.0005, 0.0019, 0.0842], ["Si", 0.2593, 0.2511, 0.0799], ["Si", 0.0029, 0.4953, 0.0825], ["Si", 0.2598, 0.7463, 0.0813], ["Si", 0.5036, 0.9983, 0.08], ["Si", 0.7557, 0.2481, 0.0819], ["Si", 0.4951, 0.5047, 0.0794], ["Si", 0.7537, 0.7485, 0.0821], ["Ge", 0.1359, 0.3855, 0.0397], ["Si", 0.3927, 0.1334, 0.0388], ["Ge", 0.1387, 0.8875, 0.0469], ["Si", 0.3847, 0.6386, 0.0348], ["Ge", 0.6293, 0.3761, 0.0418], ["Si", 0.8863, 0.1255, 0.0427], ["Ge", 0.6443, 0.8805, 0.0394], ["Si", 0.8893, 0.6294, 0.0442], ["Si", 0.0206, 0.2404, 0.0054], ["Ge", 0.2316, 0.033, 0.0011], ["Si", 0.0193, 0.7598, 0.0101], ["Ge", 0.2258, 0.5435, 0.992], ["Si", 0.5611, 0.2148, 0.0011], ["Ge", 0.7979, 0.9857, 0.9951], ["Si", 0.5299, 0.7585, 0.9968], ["Ge", 0.7308, 0.5404, 0.0037], ["O", 0.5008, 0.5575, 0.7233], ["Si", 0.0689, 0.6832, 0.9328], ["O", 0.5057, 0.3376, 0.5835], ["Si", 0.449, 0.1634, 0.8115], ["O", 0.1657, 0.5083, 0.4933], ["O", 0.4046, 0.9333, 0.5144], ["N", 0.1984, 0.4338, 0.862], ["O", 0.0472, 0.577, 0.7442], ["Ti", 0.0776, 0.5621, 0.6091], ["O", 0.733, 0.7703, 0.5977], ["O", 0.6471, 0.4906, 0.7852], ["Si", 0.5057, 0.7873, 0.77], ["Si", 0.6289, 0.3716, 0.608], ["O", 0.8642, 0.9086, 0.8698], ["O", 0.6705, 0.5139, 0.602], ["O", 0.7502, 0.7244, 0.8326], ["N", 0.3276, 0.2551, 0.8019], ["O", 0.9484, 0.5521, 0.8659], ["O", 0.2193, 0.1573, 0.7198], ["O", 0.0241, 0.0348, 0.4488], ["Si", 0.9696, 0.7305, 0.5336], ["Si", 0.274, 0.1381, 0.6718], ["Si", 0.049, 0.2569, 0.6191], ["Si", 0.2021, 0.3208, 0.8224], ["O", 0.6035, 0.5391, 0.4997], ["O", 0.1612, 0.1, 0.5114], ["O", 0.8255, 0.3205, 0.7754], ["O", 0.2858, 0.5579, 0.7498], ["Si", 0.6745, 0.2537, 0.8519], ["Si", 0.9403, 0.9479, 0.9121], ["O", 0.7129, 0.4799, 0.7133], ["O", 0.8027, 0.2575, 0.4405], ["Si", 0.746, 0.8078, 0.8716], ["O", 0.3744, 0.5871, 0.5244], ["O", 0.9441, 0.6292, 0.4954], ["O", 0.4192, 0.527, 0.4508], ["Si", 0.9245, 0.4032, 0.9355], ["Si", 0.4938, 0.2268, 0.9197], ["O", 0.8394, 0.9969, 0.9431], ["O", 0.7476, 0.92, 0.7939], ["O", 0.403, 0.1974, 0.6825], ["Ti", 0.8458, 0.0305, 0.8142], ["O", 0.6639, 0.1183, 0.9908], ["O", 0.8818, 0.0999, 0.7677], ["O", 0.2544, 0.4688, 0.9442], ["O", 0.769, 0.1404, 0.8422], ["O", 0.272, 0.966, 0.9552], ["N", 0.1314, 0.6866, 0.9791], ["Si", 0.7628, 0.8916, 0.5693], ["Ti", 0.7655, 0.564, 0.4923], ["N", 0.4981, 0.8253, 0.8154], ["Si", 0.5044, 0.9831, 0.5471], ["O", 0.9829, 0.245, 0.7188], ["O", 0.169, 0.3938, 0.7112], ["Si", 0.309, 0.9359, 0.6093], ["N", 0.3996, 0.7799, 0.737], ["O", 0.7771, 0.6225, 0.5423], ["O", 0.0762, 0.1906, 0.5773], ["O", 0.2413, 0.5692, 0.6035], ["Si", 0.1178, 0.2591, 0.7033], ["N", 0.1491, 0.2197, 0.6553], ["O", 0.1064, 0.2173, 0.8426], ["Si", 0.0975, 0.1431, 0.471], ["Si", 0.1614, 0.4847, 0.7489], ["O", 0.5177, 0.1307, 0.5412], ["O", 0.8721, 0.8697, 0.4219], ["O", 0.7487, 0.3793, 0.8445], ["O", 0.4807, 0.8513, 0.9625], ["O", 0.7506, 0.2357, 0.709], ["O", 0.9109, 0.8461, 0.9944], ["O", 0.9992, 0.6571, 0.5734], ["O", 0.2054, 0.9833, 0.5783], ["O", 0.7508, 0.6672, 0.4468], ["Si", 0.7729, 0.4323, 0.8005], ["O", 0.9658, 0.3063, 0.9015], ["Si", 0.493, 0.9109, 0.8542], ["O", 0.618, 0.3477, 0.6548], ["O", 0.2031, 0.1902, 0.4412], ["O", 0.6217, 0.6471, 0.9831], ["O", 0.0053, 0.2535, 0.4811], ["O", 0.0234, 0.0641, 0.8969], ["Si", 0.2603, 0.3753, 0.9066], ["O", 0.4683, 0.9546, 0.442], ["O", 0.3342, 0.6283, 0.6759], ["O", 0.878, 0.8449, 0.5397], ["Si", 0.4037, 0.9475, 0.9341], ["N", 0.6521, 0.7179, 0.7569], ["O", 0.789, 0.4523, 0.9197], ["O", 0.2938, 0.7988, 0.4511], ["O", 0.1498, 0.6525, 0.8938], ["O", 0.5058, 0.7483, 0.4837], ["O", 0.6278, 0.8909, 0.878], ["O", 0.9547, 0.4483, 0.4374], ["O", 0.2914, 0.0116, 0.6499], ["Si", 0.7621, 0.7716, 0.7873], ["O", 0.5359, 0.3201, 0.7293], ["O", 0.4605, 0.0847, 0.9286], ["O", 0.6208, 0.2363, 0.8956], ["Si", 0.5096, 0.6407, 0.5163], ["Si", 0.0914, 0.6314, 0.4815], ["Si", 0.2514, 0.6695, 0.6401], ["Si", 0.6828, 0.6437, 0.5786], ["O", 0.4693, 0.108, 0.7659], ["O", 0.3927, 0.3284, 0.5138], ["O", 0.7282, 0.2708, 0.5918], ["O", 0.3613, 0.3475, 0.4144], ["O", 0.0916, 0.6318, 0.8164], ["O", 0.9061, 0.7521, 0.7752], ["N", 0.7976, 0.0175, 0.5931], ["O", 0.9371, 0.328, 0.9761], ["Si", 0.414, 0.8581, 0.4732], ["Si", 0.6528, 0.3471, 0.7011], ["O", 0.3955, 0.3168, 0.8981], ["O", 0.6369, 0.9183, 0.543], ["O", 0.1348, 0.3956, 0.7867], ["O", 0.8754, 0.5338, 0.7958], ["O", 0.5087, 0.2883, 0.963], ["Ti", 0.3301, 0.4679, 0.4929], ["Si", 0.1882, 0.1157, 0.5582], ["O", 0.1844, 0.2484, 0.9157], ["O", 0.3972, 0.8863, 0.891], ["O", 0.1047, 0.7525, 0.5104], ["O", 0.6243, 0.1172, 0.4163], ["O", 0.7777, 0.7027, 0.9045], ["O", 0.4615, 0.0558, 0.8439], ["Si", 0.6312, 0.5654, 0.7438], ["Si", 0.8571, 0.2241, 0.742], ["Si", 0.9816, 0.6263, 0.7836], ["O", 0.0335, 0.4018, 0.6141], ["O", 0.1049, 0.6606, 0.6515], ["Si", 0.809, 0.1555, 0.6043], ["O", 0.2922, 0.7965, 0.6209], ["Si", 0.0685, 0.2052, 0.8894], ["O", 0.5678, 0.2494, 0.8199], ["Si", 0.4353, 0.2495, 0.5521], ["Si", 0.8985, 0.3396, 0.4644], ["Ti", 0.4029, 0.2276, 0.7379], ["O", 0.8212, 0.4084, 0.4976], ["Si", 0.3773, 0.6403, 0.7218], ["O", 0.4423, 0.9575, 0.5899], ["Si", 0.1002, 0.5619, 0.8591], ["O", 0.9154, 0.2045, 0.6322], ["N", 0.9671, 0.5618, 0.9391], ["O", 0.1116, 0.1381, 0.9864], ["Si", 0.8566, 0.5782, 0.9031], ["N", 0.1124, 0.6398, 0.4305], ["O", 0.3081, 0.1954, 0.5696], ["O", 0.5513, 0.6792, 0.5601], ["O", 0.013, 0.8214, 0.9226]]}, "structure_after_r2scan": {"lattice_angstrom": [[10.99, 0.0, 0.0], [0.0, 10.99, 0.0], [0.0, 0.0, 33.918]], "sites_fractional": [["Si", 0.9647, 0.9758, 0.4067], ["Si", 0.261, 0.2454, 0.4001], ["Si", 0.0218, 0.5266, 0.4025], ["Si", 0.2234, 0.7346, 0.4106], ["Si", 0.5222, 0.0127, 0.4021], ["Si", 0.7232, 0.2143, 0.4013], ["Si", 0.4405, 0.4701, 0.4062], ["Si", 0.7811, 0.7532, 0.4075], ["Ge", 0.1216, 0.3702, 0.3651], ["Si", 0.3797, 0.1163, 0.3622], ["Ge", 0.1195, 0.8754, 0.3688], ["Si", 0.3606, 0.6258, 0.3666], ["Ge", 0.615, 0.3777, 0.3708], ["Si", 0.8688, 0.1161, 0.363], ["Ge", 0.6269, 0.8575, 0.3681], ["Si", 0.8838, 0.6292, 0.3624], ["Si", 0.9943, 0.2458, 0.3243], ["Ge", 0.2469, 0.9957, 0.3239], ["Si", 0.0034, 0.7532, 0.3231], ["Ge", 0.2467, 0.4982, 0.3229], ["Si", 0.4995, 0.2515, 0.3243], ["Ge", 0.7444, 0.9902, 0.3231], ["Si", 0.4948, 0.7441, 0.3255], ["Ge", 0.7479, 0.4993, 0.3259], ["Si", 0.1236, 0.1264, 0.2835], ["Si", 0.3764, 0.3736, 0.2835], ["Si", 0.1236, 0.6264, 0.2835], ["Si", 0.3764, 0.8736, 0.2835], ["Si", 0.6236, 0.1264, 0.2835], ["Si", 0.8764, 0.3736, 0.2835], ["Si", 0.6236, 0.6264, 0.2835], ["Si", 0.8764, 0.8736, 0.2835], ["Si", 0.9986, 0.0014, 0.2439], ["Si", 0.2514, 0.2486, 0.2439], ["Si", 0.9986, 0.5014, 0.2439], ["Si", 0.2514, 0.7486, 0.2439], ["Si", 0.4986, 0.0014, 0.2439], ["Si", 0.7514, 0.2486, 0.2439], ["Si", 0.4986, 0.5014, 0.2439], ["Si", 0.7514, 0.7486, 0.2439], ["Ge", 0.1236, 0.3736, 0.2034], ["Si", 0.3764, 0.1264, 0.2034], ["Ge", 0.1236, 0.8736, 0.2034], ["Si", 0.3764, 0.6264, 0.2034], ["Ge", 0.6236, 0.3736, 0.2034], ["Si", 0.8764, 0.1264, 0.2034], ["Ge", 0.6236, 0.8736, 0.2034], ["Si", 0.8764, 0.6264, 0.2034], ["Si", 0.9986, 0.2486, 0.162], ["Ge", 0.2514, 0.0014, 0.162], ["Si", 0.9986, 0.7486, 0.162], ["Ge", 0.2514, 0.5014, 0.162], ["Si", 0.4986, 0.2486, 0.162], ["Ge", 0.7514, 0.0014, 0.162], ["Si", 0.4986, 0.7486, 0.162], ["Ge", 0.7514, 0.5014, 0.162], ["Si", 0.1236, 0.1264, 0.1215], ["Si", 0.3764, 0.3736, 0.1215], ["Si", 0.1236, 0.6264, 0.1215], ["Si", 0.3764, 0.8736, 0.1215], ["Si", 0.6236, 0.1264, 0.1215], ["Si", 0.8764, 0.3736, 0.1215], ["Si", 0.6236, 0.6264, 0.1215], ["Si", 0.8764, 0.8736, 0.1215], ["Si", 0.9975, 0.0036, 0.0843], ["Si", 0.2554, 0.2539, 0.0799], ["Si", 0.0005, 0.4958, 0.0827], ["Si", 0.2571, 0.7476, 0.0814], ["Si", 0.5003, 0.9994, 0.0805], ["Si", 0.7524, 0.2506, 0.0817], ["Si", 0.492, 0.5065, 0.0788], ["Si", 0.749, 0.7515, 0.0824], ["Ge", 0.1287, 0.3848, 0.039], ["Si", 0.3841, 0.1306, 0.0394], ["Ge", 0.1321, 0.8849, 0.0473], ["Si", 0.3747, 0.6366, 0.0336], ["Ge", 0.6219, 0.3728, 0.0406], ["Si", 0.8788, 0.1244, 0.0428], ["Ge", 0.6353, 0.88, 0.0393], ["Si", 0.886, 0.6316, 0.0455], ["Si", 0.0125, 0.2384, 0.0059], ["Ge", 0.2222, 0.0305, 0.0024], ["Si", 0.0089, 0.7631, 0.0097], ["Ge", 0.2101, 0.5434, 0.9912], ["Si", 0.5457, 0.2122, 0.0009], ["Ge", 0.7846, 0.9874, 0.996], ["Si", 0.5206, 0.7552, 0.9975], ["Ge", 0.7206, 0.5466, 0.0087], ["O", 0.4608, 0.5497, 0.727], ["Si", 0.0433, 0.6782, 0.9323], ["O", 0.4899, 0.3385, 0.5809], ["Si", 0.4172, 0.1559, 0.8119], ["O", 0.1543, 0.5084, 0.4924], ["O", 0.3936, 0.9303, 0.5135], ["N", 0.1701, 0.4276, 0.8617], ["O", 0.0063, 0.5587, 0.7435], ["Ti", 0.061, 0.5558, 0.6064], ["O", 0.7222, 0.7627, 0.5962], ["O", 0.6118, 0.4813, 0.7854], ["Si", 0.474, 0.7824, 0.7702], ["Si", 0.611, 0.3686, 0.6066], ["O", 0.836, 0.9032, 0.8693], ["O", 0.6621, 0.5072, 0.5995], ["O", 0.7203, 0.7214, 0.832], ["N", 0.2963, 0.2465, 0.8018], ["O", 0.9187, 0.5426, 0.8665], ["O", 0.1916, 0.1444, 0.7195], ["O", 0.0182, 0.0362, 0.4474], ["Si", 0.9558, 0.7281, 0.5312], ["Si", 0.2483, 0.1262, 0.6718], ["Si", 0.0313, 0.2512, 0.6182], ["Si", 0.1726, 0.3147, 0.8224], ["O", 0.5948, 0.5351, 0.497], ["O", 0.1515, 0.1008, 0.5102], ["O", 0.7957, 0.3183, 0.7743], ["O", 0.2424, 0.5682, 0.7486], ["Si", 0.6436, 0.2458, 0.8515], ["Si", 0.9128, 0.942, 0.9114], ["O", 0.6766, 0.4791, 0.7129], ["O", 0.7996, 0.2522, 0.4402], ["Si", 0.7183, 0.8026, 0.8713], ["O", 0.3653, 0.5815, 0.5225], ["O", 0.9338, 0.6294, 0.4925], ["O", 0.4081, 0.5293, 0.4493], ["Si", 0.9007, 0.3974, 0.9363], ["Si", 0.4679, 0.2199, 0.9202], ["O", 0.8129, 0.9899, 0.9428], ["O", 0.7192, 0.9149, 0.7922], ["O", 0.3775, 0.1835, 0.6832], ["Ti", 0.8161, 0.0253, 0.8123], ["O", 0.6501, 0.1174, 0.9906], ["O", 0.85, 0.097, 0.7658], ["O", 0.2297, 0.4635, 0.9436], ["O", 0.7382, 0.1329, 0.8407], ["O", 0.257, 0.9538, 0.9576], ["N", 0.112, 0.684, 0.9776], ["Si", 0.7496, 0.8856, 0.5685], ["Ti", 0.7565, 0.5615, 0.4889], ["N", 0.4649, 0.8221, 0.8152], ["Si", 0.491, 0.9804, 0.5467], ["O", 0.9582, 0.2444, 0.7189], ["O", 0.1513, 0.3829, 0.7126], ["Si", 0.2925, 0.9309, 0.6076], ["N", 0.3718, 0.7796, 0.736], ["O", 0.7673, 0.621, 0.5392], ["O", 0.0616, 0.186, 0.5765], ["O", 0.225, 0.5622, 0.602], ["Si", 0.0942, 0.2508, 0.7035], ["N", 0.1276, 0.2131, 0.6554], ["O", 0.0749, 0.2127, 0.8421], ["Si", 0.0937, 0.1438, 0.4689], ["Si", 0.1295, 0.4785, 0.7487], ["O", 0.5039, 0.128, 0.5407], ["O", 0.8686, 0.8693, 0.4208], ["O", 0.7175, 0.3714, 0.8444], ["O", 0.4709, 0.8447, 0.9623], ["O", 0.7254, 0.2367, 0.707], ["O", 0.9013, 0.8515, 0.995], ["O", 0.9857, 0.6506, 0.5703], ["O", 0.1919, 0.9809, 0.5763], ["O", 0.7425, 0.6679, 0.4445], ["Si", 0.739, 0.4258, 0.8005], ["O", 0.9352, 0.2999, 0.9015], ["Si", 0.4644, 0.905, 0.8546], ["O", 0.5897, 0.3495, 0.6533], ["O", 0.2034, 0.1849, 0.4399], ["O", 0.6187, 0.6471, 0.9837], ["O", 0.0064, 0.2592, 0.4778], ["O", 0.9953, 0.0588, 0.8965], ["Si", 0.233, 0.3695, 0.9064], ["O", 0.4632, 0.954, 0.4415], ["O", 0.3111, 0.6255, 0.6748], ["O", 0.8649, 0.8424, 0.5384], ["Si", 0.3865, 0.9386, 0.9353], ["N", 0.6183, 0.711, 0.7574], ["O", 0.7628, 0.4459, 0.9218], ["O", 0.2862, 0.7991, 0.45], ["O", 0.1201, 0.6464, 0.8926], ["O", 0.4971, 0.7465, 0.4826], ["O", 0.6007, 0.8866, 0.8772], ["O", 0.9412, 0.4504, 0.4348], ["O", 0.2673, 0.0015, 0.649], ["Si", 0.7315, 0.7654, 0.7865], ["O", 0.5081, 0.3125, 0.7281], ["O", 0.4389, 0.0773, 0.9297], ["O", 0.5936, 0.228, 0.8954], ["Si", 0.5003, 0.6358, 0.5139], ["Si", 0.0824, 0.6322, 0.4797], ["Si", 0.2329, 0.665, 0.6377], ["Si", 0.6735, 0.6374, 0.576], ["O", 0.4397, 0.1015, 0.7662], ["O", 0.3795, 0.3239, 0.5112], ["O", 0.7072, 0.262, 0.593], ["O", 0.361, 0.3454, 0.4144], ["O", 0.0571, 0.6221, 0.8155], ["O", 0.8749, 0.7441, 0.7738], ["N", 0.7846, 0.0092, 0.5936], ["O", 0.9255, 0.3228, 0.9764], ["Si", 0.4064, 0.8573, 0.472], ["Si", 0.6232, 0.3449, 0.6998], ["O", 0.3673, 0.3071, 0.8986], ["O", 0.623, 0.9148, 0.543], ["O", 0.1068, 0.3908, 0.7869], ["O", 0.8376, 0.531, 0.7972], ["O", 0.4881, 0.2827, 0.963], ["Ti", 0.3181, 0.4651, 0.4904], ["Si", 0.1752, 0.1146, 0.5569], ["O", 0.1546, 0.2441, 0.9152], ["O", 0.3733, 0.8777, 0.8922], ["O", 0.0926, 0.7526, 0.5091], ["O", 0.6216, 0.1152, 0.4161], ["O", 0.7491, 0.6958, 0.9037], ["O", 0.4303, 0.0493, 0.8446], ["Si", 0.5947, 0.5589, 0.7447], ["Si", 0.8295, 0.2231, 0.7407], ["Si", 0.9467, 0.6164, 0.7829], ["O", 0.0168, 0.3963, 0.6136], ["O", 0.0857, 0.6575, 0.648], ["Si", 0.7906, 0.1479, 0.6044], ["O", 0.2756, 0.7901, 0.6177], ["Si", 0.0388, 0.2002, 0.8891], ["O", 0.5359, 0.2421, 0.8199], ["Si", 0.4207, 0.2474, 0.5501], ["Si", 0.8935, 0.3397, 0.4627], ["Ti", 0.375, 0.2201, 0.7377], ["O", 0.8157, 0.4074, 0.4961], ["Si", 0.3439, 0.6401, 0.7216], ["O", 0.4272, 0.9554, 0.5896], ["Si", 0.0697, 0.5542, 0.8586], ["O", 0.8981, 0.1993, 0.6313], ["N", 0.9408, 0.5574, 0.9394], ["O", 0.1041, 0.1362, 0.9869], ["Si", 0.8283, 0.5712, 0.904], ["N", 0.1072, 0.6386, 0.4291], ["O", 0.2941, 0.1952, 0.5687], ["O", 0.5416, 0.6721, 0.5581], ["O", 0.9852, 0.8153, 0.9217]]}, "definitions": "The barrier for holes is the channel's valence edge less the insulator's, and that for electrons is the insulator's conduction edge less the channel's. By our own rule, the glass's valence edge passes over one filled level for every 20 anions, which in oxides usually puts it 0.2 to 0.7 eV under the highest, and with nitrogen can put it further. Its conduction edge passes over up to as many empty levels that are spread over fewer than ten atoms.", "notes_on_the_results": {"why_null": "Most of this design's stacks have no gap, so charge can cross their interfaces and pin the line-up. The mean barriers are left null, as are those of each stack with no gap."}, "run_times": ["r²SCAN and HSE06 on the channel's crystal in our DFT code (8 atoms): 120 s on 16 vCPUs (Intel Xeon).", "melt, quench and vibrations of the glass with PET-MAD, 6 runs (116 atoms): 2,760 to 3,113 s each on 4 vCPUs (AMD EPYC).", "r²SCAN relaxation of the glass in our DFT code, 6 runs (116 atoms): 142 to 260 s each on 16 vCPUs (AMD EPYC).", "levels of the glass in our DFT code, once with HSE06 and twice with dielectric-dependent PBE0, 6 runs (116 atoms): 180 to 379 s each on 16 vCPUs (AMD EPYC, Intel Xeon).", "melt and quench of the insulator on the channel with PET-MAD, 10 runs (237 atoms): 1,111 to 1,862 s each on 16 vCPUs (AMD EPYC).", "r²SCAN relaxation of the stack in our DFT code, 10 runs (237 atoms): 158 to 699 s each on 16 vCPUs (AMD EPYC, Intel Xeon)."]}